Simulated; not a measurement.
{"fragment": "NH2NH", "formula": "H3N2", "covered_by": "N(CH3)2*, 4 in the cell, or 3.6 a nm²", "face": "Mo(321)", "about": "Part of a network of reactions for the thermal atomic layer deposition of Mo on itself. The slab was cut from the crystal at rev-vdW-DF2's lattice (a = 3.149 Å), and is 8.2 Å thick, with its lowest 45% of atoms held. It has narrow (110) terraces, between close-packed steps. In rev-vdW-DF2's tests of this slab with Cl, CO and an adatom, a finer k-mesh than the energies' moved an energy of adsorption by up to 0.02 eV (0.9%), a wider cell (where the site was the same) by 0.010 eV (0.5%), and more held layers by 0.007 eV (0.4%), where the percentages are of those energies' mean size.", "method": "Plane-wave PAW DFT in our DFT code. rev-vdW-DF2 made the structures and vibrations, from starts that learned potentials proposed, and r²SCAN+rVV10, optB88-vdW and RPBE are single points on those structures. optB88-vdW is close kin to rev-vdW-DF2, so their agreement shows little. RPBE has no dispersion, so it binds large fragments too weakly, to the slab and to each other. A star marks what is adsorbed. Energies are electronic, with no zero-point energy unless they say so. PET-MAD ran with D3 dispersion. The slab is Mo66, with its lowest 30 atoms held, in a cell of 1.11 nm² by 25 Å, with a dipole correction. Its k-mesh is 2×2 shifted for structures and 3×3 for energies, which are extrapolated from a Gaussian smearing of 0.2 eV. Each energy had a search for lower electronic states. rev-vdW-DF2's also tested for a magnet, and the other methods have spin only where it found one. In a bond or a structure the slab's atoms are marked (s) and the layer's (l), and z is from the slab's highest atom under the layer alone. Atoms count as bonded within 1.22 times the sum of their covalent radii plus 0.1 Å, and hollows of different stacking aren't told apart. Wavenumbers are with the slab held still, so by the reduced mass the stretch of a bond to one of its atoms is too low, by up to about half where that atom is much the lighter. The layer is held still too, so the stretch of a heavy atom's bond to one of its light atoms can be several times too low. The layer's copies are spectators, and whatever the equation names is added to them. Every structure has that same count, which stay whole on the slab but are arranged anew, and its energy is taken against the layer alone, as its own search arranged it, which needn't be the lowest way. What is added can squeeze the spectators into the rest of a small cell, which can cost more than on a wide face at this coverage. Only a metal atom that is added, bare or in a complex, may bond to spectators, and not if one of its ligands is their like. Any other bond to one counts as another species, and so as another step. Whether such a layer would form, or last at a process's temperature, isn't tested here.", "the_layer_alone_in_rev-vdW-DF2": {"copies_by_their_bonds": {"N to 2 Mo": 4}}, "known_errors": ["Against 9 binding energies of H, O and small molecules on Ru, Rh and Ir, derived from measurements, the mean absolute error was 0.33 eV (29% of the mean size) in rev-vdW-DF2, 0.49 (43%) in r²SCAN+rVV10, 0.33 (29%) in optB88-vdW and 0.29 (25%) in RPBE. In rev-vdW-DF2, all of them were too strong. RPBE's error is mostly that of NH₃ and two alkanes, which it binds too weakly or not at all. In rev-vdW-DF2, 7 differences between them of over 0.2 eV (0.61 on average) were 25% off, and 100% had the right sign. So rev-vdW-DF2 missed our pass mark (0.2 eV and 25%, with differences under 50% off and 85% right in sign). Trends between faces are barely tested. No measured case had a halogen, a precursor or a large ligand, or was on Mo or a compound.", "That check is of clean faces. Among spectators only two values were checked, water's binding among O on Ru and CO's barrier to burning among O on Rh (with 0.44 of a layer, against the measured 0.5), and the mean absolute error was 0.18 eV (20% of the mean size) in rev-vdW-DF2, 0.33 (37%) in r²SCAN+rVV10, 0.18 (21%) in optB88-vdW and 0.27 (30%) in RPBE. These are too few for a pass.", "A lower arrangement may exist. A fragment that is no step's reactant has seldom had such a start.", "Of 161 random states and tops on covered faces, a search twice as long from another seed found one lower by over 0.1 eV for 29 (18%), by 1.12 eV at most, and only a higher one for 25. It found one for 1 of the 2 that had none.", "In 14 random cases with no spin in the narrower cells, VASP's r²SCAN+rVV10 gave the saddles' heights over their two ends within 0.008 eV of this program's on average (1.0% of their mean size), and 0.04 eV at worst."], "search": "The learned potential PET-MAD relaxed 68 starts, and then 32 changes to the lowest. Another learned potential relaxed the lowest again. DFT relaxed 2 of the proposed structures.", "reaction": "2 NH3(g) → NH2NH* + 1.5 H2(g)", "its_energy_eV": {"covered": {"rev-vdW-DF2": 0.1, "r²SCAN+rVV10": 0.08, "optB88-vdW": 0.08, "RPBE": 1.35, "range": "1.27 eV, 316% of their mean size (0.02 eV without RPBE)", "signs": "agree"}, "clean": {"rev-vdW-DF2": -0.35, "r²SCAN+rVV10": -0.35, "optB88-vdW": -0.36, "RPBE": 0.53}}, "rise_from_the_clean_face_eV": {"rev-vdW-DF2": 0.45, "r²SCAN+rVV10": 0.43, "optB88-vdW": 0.44, "RPBE": 0.82, "range": "0.39 eV, 73% of their mean size (0.02 eV without RPBE)", "signs": "agree"}, "in_rev-vdW-DF2": {"bonded": "N to 2 Mo; N to 1 Mo", "bonded_on_the_clean_face": "N to 2 Mo; N to 1 Mo", "bonds_to_the_slab_Å": {"N1–Mo(s)": [2.15, 2.17], "N3–Mo(s)": [2.32]}, "own_bonds_Å": {"N1–H2": 1.03, "N1–N3": 1.46, "N3–H4": 1.03, "N3–H5": 1.03}, "bader_charge_e": -0.52, "bader_charges_e": {"N1": -0.8, "H2": 0.31, "N3": -0.73, "H4": 0.35, "H5": 0.35}, "work_function_eV": {"the_layer_alone": 3.26, "with_it": 2.96}, "wavenumbers_cm-1": "188 196 346 418 503 540 777 876 1017 1185 1310 1554 3225 3246 3323", "to_the_nearest_spectators_Å": ["H2–H(l) 1.97", "H2–H(l) 2.01", "H4–H(l) 2.20"], "structure_Å": "N1 0.00 0.00 1.35; H2 0.23 0.24 2.33; N3 -1.10 -0.95 1.32; H4 -1.89 -0.61 1.89; H5 -0.82 -1.88 1.67; Mo(s) -0.42 1.51 -0.11; Mo(s) 1.53 -0.47 -0.11; Mo(s) -1.40 -0.86 -0.98; H(l) -1.04 1.41 3.27; H(l) 1.32 -1.22 3.18; H(l) -3.84 -1.59 1.63"}, "run_times": ["a search for a fragment's layers with the learned potential PET-MAD (156 atoms): 4,475 s on 16 vCPUs (AMD EPYC).", "anneals by molecular dynamics, and relaxations with a learned potential, and not DFT (102 atoms): 119 s on one shared H100.", "relaxations with a learned potential, and not DFT, 2 runs (102 to 107 atoms): 1 to 2 s each on one shared H100.", "rev-vdW-DF2 relaxation of a slab in our DFT code, 7 runs (102 to 107 atoms): 130 to 368 s each on 16 vCPUs (AMD EPYC, Intel Xeon).", "rev-vdW-DF2 single point on a slab in our DFT code, with a search for lower electronic states, 3 runs (102 to 107 atoms): 28 to 539 s each on 16 vCPUs (AMD EPYC).", "a search for a fragment's poses with the learned potential PET-MAD (71 atoms): 134 s on 16 vCPUs (AMD EPYC).", "a search for a fragment's poses among spectators with the learned potential PET-MAD (107 atoms): 477 s on 16 vCPUs (AMD EPYC).", "r²SCAN+rVV10 single point on a slab in our DFT code, with a search for lower electronic states, 2 runs (102 to 107 atoms): 206 to 228 s each on 16 vCPUs (AMD EPYC).", "optB88-vdW single point on a slab in our DFT code, with a search for lower electronic states, 2 runs (102 to 107 atoms): 95 to 101 s each on 16 vCPUs (AMD EPYC, Intel Xeon).", "RPBE single point on a slab in our DFT code, with a search for lower electronic states, 2 runs (102 to 107 atoms): 48 to 81 s each on 16 vCPUs (AMD EPYC).", "rev-vdW-DF2 force constants of an adsorbate by finite differences in our DFT code (107 atoms): 435 s on 16 vCPUs (AMD EPYC)."]}